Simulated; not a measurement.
{"formula": "CrRu5", "space_group": "Cm", "property": "magnetic ground state among collinear orders", "method": {"name": "r²SCAN", "program": "dft", "known_error": "On metals of V to Ni other than oxides and halides in our tests, it told rightly whether a magnet has a net moment or is an antiferromagnet in 82 of 96, made strong magnets' net moments 14% too large on average, and gave moments to 13 of 22 that have no magnetic order. Its competing phases and elements may have used one too. Put on one zero, their energies agreed within 0.13 meV per atom in nine of ten, but about one magnetic run in fifty ended in another state."}, "notes": ["The moments are spins alone, and a site's is that within a sphere whose radius is about 0.4 of its atom's shortest bond.", "A label such as Ru1 counts that element's sites, in the structure's order.", "r²SCAN puts the magnetic metals Cr, Fe and Co too low in energy beside many of their compounds, so one that has been made can seem unstable, most of all where that element is among its competing phases.", "r²SCAN can give a metal moments that are too large, or that the real one lacks, and can choose the wrong order."], "caution": "Some of these results are doubtful; see the notes after them.", "values": {"magnetic_order": "antiferromagnetic", "kind_of_order_is_decided_in_this_method": true, "net_moment_μB_per_formula_unit": 0.0, "site_moments_μB": {"Cr": [2.25, -2.25], "Ru1": [0.2, -0.2], "Ru2": [0.1, -0.1], "Ru3": [0.13, -0.13], "Ru4": [0.11, -0.11], "Ru5": [0.19, -0.19]}, "list_of_orders": [{"order": "spins opposed in all of the Cr–Cr pairs at 2.71 Å, half at 5.02 Å and half at 6.31 Å", "energy_meV_per_magnetic_atom": -57}, {"order": "the ground state's order (spins opposed in all of the Cr–Cr pairs at 2.71 Å, half at 5.02 Å and 2/3 at 6.31 Å)", "energy_meV_per_magnetic_atom": -54}, {"order": "spins opposed in all of the Cr–Cr pairs at 2.71 Å, half at 5.02 Å and 1/3 at 6.31 Å", "energy_meV_per_magnetic_atom": -52}, {"order": "spins opposed in half of the Cr–Cr pairs at 2.71 Å, 1/4 at 5.02 Å and half at 6.31 Å", "energy_meV_per_magnetic_atom": -15.9}, {"order": "parallel spins", "energy_meV_per_magnetic_atom": 0}]}, "structure": {"cell": {"a": 9.705, "b": 2.697, "c": 6.32, "beta": 103.68}, "sites": [["Cr", "2a", 0, 0, 0], ["Ru", "2a", 0.0582, 0, 0.6148], ["Ru", "2a", 0.3352, 0, 0.6691], ["Ru", "2a", 0.3892, 0, 0.2797], ["Ru", "2a", 0.6677, 0, 0.3334], ["Ru", "2a", 0.7259, 0, 0.9464]], "relaxed_in": "r²SCAN", "starting_structure": "a calculated one from the Alexandria database"}, "ground_state": {"method": "r²SCAN", "program": "dft", "energy_above_hull_meV_per_atom": 34}, "notes_on_the_results": {"notes": ["By their coarse meshes of k-points, the list's energies can be several meV off.", "Spins are opposed in all of the Cr–Cr pairs at 2.70 Å. The spins form alternating (1 1 −1) layers, 2.4 Å apart.", "This is the lowest state found from nine collinear starts. The list's distances and energies, per Cr, are from rougher runs with fewer k-points, on the structure relaxed from parallel spins. With the two compared states relaxed and with the full k-points, this state lies 66 meV per Cr below parallel spins. The order that is lowest in the list ends 3.3 meV per Cr above this one. The list leaves out further states, from +8.2 up.", "In its magnetic order, a distortion strains the crystal by up to 0.2% and shifts atoms by up to 0.02 Å, which is averaged out in the structure that is given."]}}